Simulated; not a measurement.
{"step": "TaCp(CO)4* → TaCp(CO)3* + CO*", "covered_by": "Al*, 32 in the cell, or 17.2 a nm²", "abbreviations": {"Cp": "cyclopentadienyl, C5H5"}, "face": "Al₃Ta(110)", "about": "Part of a network of reactions for the thermal atomic layer deposition of Al3Ta on itself. The slab was cut from the crystal at rev-vdW-DF2's lattice (a = 3.846, c = 8.550 Å), and is 8.1 Å thick, with its lowest 57% of atoms held and Al outermost. In rev-vdW-DF2 it had the lowest surface energy of 23 endings of 9 low-index faces that aren't polar, each in its smallest cell, at chemical potentials midway between those of the film's equilibria with its two neighbouring solids. In rev-vdW-DF2's tests of this slab with Cl, CO and an adatom, a finer k-mesh than the energies' moved an energy of adsorption by up to 0.01 eV (0.7%), a wider cell (where the site was the same) by 0.01 eV (0.6%), and more held layers by 0.04 eV (2.3%), where the percentages are of those energies' mean size.", "method": "Plane-wave PAW DFT in our DFT code. rev-vdW-DF2 made the structures and vibrations, from starts that learned potentials proposed, and r²SCAN+rVV10, optB88-vdW and RPBE are single points on those structures. optB88-vdW is close kin to rev-vdW-DF2, so their agreement shows little. RPBE has no dispersion, so it binds large fragments too weakly, to the slab and to each other. A star marks what is adsorbed. Energies are electronic, with no zero-point energy unless they say so. PET-MAD ran with D3 dispersion. The slab is Al88Ta24, with its lowest 64 atoms held, in a cell of 1.86 nm² by 30 Å, with a dipole correction. Its k-mesh is 2×2 shifted for structures and 3×3 shifted for energies, which are extrapolated from a Gaussian smearing of 0.2 eV. Each energy had a search for lower electronic states. rev-vdW-DF2's also tested for a magnet, and the other methods have spin only where it found one. In a bond or a structure the slab's atoms are marked (s) and the layer's (l), and z is from the slab's highest atom under the layer alone. Atoms count as bonded within 1.22 times the sum of their covalent radii plus 0.1 Å, and hollows of different stacking aren't told apart. Wavenumbers are with the slab held still, so by the reduced mass the stretch of a bond to one of its atoms is too low, by up to about half where that atom is much the lighter. The layer is held still too, so the stretch of a heavy atom's bond to one of its light atoms can be several times too low. The layer serves as the surface. Its atoms stay near their places in the lowest arrangement found in which all touch the slab, and none of the slab's moves by over about 1.8 Å. Each energy is taken against that layer alone. Whatever the equation names is added to the whole layer. Whether such a layer would form, or last at a process's temperature, isn't tested here. Each reactant and product is at its lowest found, in a cell of its own with the whole layer.", "the_layer_alone_in_rev-vdW-DF2": {"copies_by_their_bonds": {"Al to 1 Al": 16, "Al to 4 Al and 1 Ta": 8, "Al to 5 Al": 8}, "contacts_of_bonding_length_between_copies": {"Al–Al": 96}}, "search": "The learned potential PET-MAD began 18 scans and 40 guesses with the bonds half made, and refined the lowest. DFT tried 2 of its lowest paths, and a lower one may exist. Moves between sites are taken to be faster than the step.", "known_errors": ["Against 15 barriers of small molecules on Ru, Rh, Ir and NiAl, derived from measurements (three are those of functionals that match molecular beams, one of them RPBE), the mean absolute error was 0.41 eV (46% of the mean size) in rev-vdW-DF2, 0.50 (55%) in r²SCAN+rVV10, 0.35 (39%) in optB88-vdW and 0.16 (18%) in RPBE. On average rev-vdW-DF2 put the 7 from the gas 0.56 eV (77%) too low, the 5 splittings on the surface 0.29 eV (31%) too low and the 3 recombinations 0.28 eV (22%) too high. In rev-vdW-DF2, 29 differences between them of over 0.2 eV (0.87 on average) were 58% off, and 86% had the right sign. So rev-vdW-DF2 missed our pass mark (0.2 eV and 25%, with differences under 50% off and 85% right in sign). RPBE met it. Trends between faces are barely tested. No measured case had a halogen, a precursor or a large ligand, or was on Mo or a silicide.", "In all 26 whole reactions that were checked against tabulated enthalpies (of metal halides, carbonyls and RuO₄), all four methods put the way from the gaseous precursor to the film too far uphill, by a mean 1.6 to 1.9 eV a molecule (47% to 57% of the mean size). Their spread doesn't show this error, and how it's shared among the steps is unknown.", "That check is of clean faces. Among spectators only two values were checked, water's binding among O on Ru and CO's barrier to burning among O on Rh (with 0.44 of a layer, against the measured 0.5), and the mean absolute error was 0.18 eV (20% of the mean size) in rev-vdW-DF2, 0.33 (37%) in r²SCAN+rVV10, 0.18 (21%) in optB88-vdW and 0.27 (30%) in RPBE. These are too few for a pass.", "A lower arrangement may exist. A fragment that is no step's reactant has seldom had such a start.", "Of 161 random states and tops on covered faces, a search twice as long from another seed found one lower by over 0.1 eV for 29 (18%), by 1.12 eV at most, and only a higher one for 25. It found one for 1 of the 2 that had none.", "In 14 random cases with no spin in the narrower cells, VASP's r²SCAN+rVV10 gave the saddles' heights over their two ends within 0.008 eV of this program's on average (1.0% of their mean size), and 0.04 eV at worst."], "outcome": "The top is a saddle that was converged on DFT's forces, with a negative curvature along its mode. DFT relaxations from its two sides gave the structures before and after it. Those could stop at 0.05 eV/Å, so either may be a shelf and no true minimum.", "top_above_the_reactants_eV": {"covered": {"rev-vdW-DF2": 0.76, "r²SCAN+rVV10": 0.86, "optB88-vdW": 0.73, "RPBE": 0.45, "range": "0.41 eV, 59% of their mean size (0.13 eV without RPBE)"}, "clean": {"rev-vdW-DF2": 0.27, "r²SCAN+rVV10": 0.28, "optB88-vdW": 0.21, "RPBE": 0.24}}, "top_above_the_free_molecule_eV": {"covered": {"rev-vdW-DF2": 0.22, "r²SCAN+rVV10": 0.22, "optB88-vdW": 0.05, "RPBE": 1.79, "range": "1.74 eV, 305% of their mean size (0.17 eV without RPBE)", "signs": "agree"}, "clean": {"rev-vdW-DF2": -0.58, "r²SCAN+rVV10": -0.65, "optB88-vdW": -0.68, "RPBE": 1.37}}, "rise_of_the_top_from_the_clean_face_eV": {"rev-vdW-DF2": 0.8, "r²SCAN+rVV10": 0.87, "optB88-vdW": 0.73, "RPBE": 0.42, "range": "0.45 eV, 64% of their mean size (0.14 eV without RPBE)", "signs": "agree"}, "rates": {"about": "By transition-state theory, at kT/h over the highest in free energy of the top and the two sides, with no tunnelling, diffusion or count of equivalent paths. Where two fragments meet, a constant is per site, and is to be multiplied by both coverages. The adsorbate's atoms vibrate harmonically on a rigid slab, with imaginary modes and those under 50 cm⁻¹ raised to that, which understates the entropy of what is loosely bound. They leave out the layer's own vibrations and the entropy of its arrangements. The products apart have no energy here, so no rise to them is counted.", "°C": [200, 300, 400], "forward": {"rev-vdW-DF2_zero_point_change_to_the_top_eV": 0.0, "rev-vdW-DF2_prefactor_over_the_top_at_300_°C_per_s": "1.4e+13", "log10_rate_constant_per_s": {"rev-vdW-DF2": [5.0, 6.4, 7.5], "r²SCAN+rVV10": [4.0, 5.6, 6.7], "optB88-vdW": [5.3, 6.7, 7.7], "RPBE": [8.3, 9.2, 9.8], "range": [4.3, 3.6, 3.1], "range_without_RPBE": [1.3, 1.1, 1.0]}}, "from_the_gas": {"about": "Of an ideal gas that is trapped at every collision, and then either leaves or takes this step, on 15 sites a nm².", "collisions_per_site_and_s_at_10_Pa": [4300.0, 3900.0, 3600.0], "log10_chance_per_collision": {"rev-vdW-DF2": [-7.9, -7.4, -7.0], "r²SCAN+rVV10": [-8.0, -7.5, -7.1], "optB88-vdW": [-6.2, -6.0, -5.8], "RPBE": [-24.6, -21.2, -18.8], "range": [18.4, 15.2, 13.0], "range_without_RPBE": [1.8, 1.5, 1.3]}}}, "in_rev-vdW-DF2": {"apart": {"TaCp(CO)4*": "Ta to 2 Al; C to 3 Al; O to 2 Al"}, "along_the_path": {"before": {"eV_against_the_top_on_the_structures_mesh": -0.3, "parting_Ta1–C14_Å": 2.1, "bonded": "Ta to 1 Al; C to 1 Al; O to 1 Al"}, "top": {"eV_against_the_top_on_the_structures_mesh": 0.0, "parting_Ta1–C14_Å": 2.39, "bonded": "Ta to 1 Al; C to 1 Al; O to 1 Al"}, "after": {"eV_against_the_top_on_the_structures_mesh": -0.87, "parting_Ta1–C14_Å": 4.74, "bonded": "Ta to 2 Al; C to 2 Al; C to 1 Al; O to 1 Al"}}, "at_the_top": {"bonds_to_the_slab_Å": {"Ta1–Al(l)": [2.91], "C16–Al(l)": [2.08], "O17–Al(l)": [1.81]}, "own_bonds_Å": {"Ta1–C2": 2.44, "Ta1–C4": 2.44, "C2–C4": 1.43, "Ta1–C6": 2.54, "C4–C6": 1.42, "Ta1–C8": 2.57, "C6–C8": 1.41, "Ta1–C10": 2.53, "C2–C10": 1.42, "C8–C10": 1.43, "Ta1–C12": 2.02, "C12–O13": 1.16, "Ta1–C14": 2.39, "C14–O15": 1.17, "Ta1–C16": 2.04, "C16–O17": 1.3, "Ta1–C18": 2.06, "C18–O19": 1.16}, "bader_charge_e": -1.49, "bader_charges_e": {"Ta1": 1.7, "C2": -0.14, "C4": -0.14, "C6": -0.13, "C8": -0.17, "C10": -0.14, "C12": 0.81, "O13": -1.1, "C14": 0.68, "O15": -1.13, "C16": -0.28, "O17": -1.33, "C18": 0.72, "O19": -1.14}, "work_function_eV": {"the_layer_alone": 4.32, "with_it": 4.37}, "wavenumbers_cm-1": "173i 25 36 39 57 63 72 75 87 91 100 115 127 146 218 249 256 285 322 359 415 427 436 446 459 464 520 533 553 587 592 782 788 808 825 830 874 890 997 1002 1044 1050 1113 1243 1263 1340 1350 1413 1419 1824 1895 1972 3116 3126 3134 3143 3155", "structure_Å": "Ta1 0.00 0.00 5.52; C2 1.27 -0.81 7.44; H3 1.56 -0.09 8.20; C4 0.05 -1.54 7.40; H5 -0.75 -1.49 8.14; C6 0.10 -2.42 6.28; H7 -0.68 -3.11 5.98; C8 1.33 -2.20 5.61; H9 1.67 -2.75 4.73; C10 2.06 -1.22 6.33; H11 3.05 -0.85 6.07; C12 -1.02 1.11 6.86; O13 -1.64 1.79 7.57; C14 -2.23 -0.83 5.35; O15 -3.26 -0.61 5.85; C16 -1.12 1.36 4.49; O17 -2.02 2.29 4.46; C18 1.26 1.62 5.69; O19 1.90 2.58 5.83; Al(l) 0.00 0.97 2.77; Al(l) -2.45 2.96 2.83"}}, "notes": ["In RPBE the reactant lies above the free molecule at this structure, so barriers and rates from that state mean little there."], "run_times": ["a search for a fragment's layers with the learned potential PET-MAD (152 atoms): 2,375 s on 16 vCPUs (AMD EPYC).", "anneals by molecular dynamics, and relaxations with a learned potential, and not DFT (144 atoms): 146 s on one shared H100.", "relaxations with a learned potential, and not DFT (144 atoms): 1 s on one shared H100.", "rev-vdW-DF2 relaxation of a slab in our DFT code (144 atoms): 104 s on 16 vCPUs (AMD EPYC).", "rev-vdW-DF2 single point on a slab in our DFT code, with a search for lower electronic states, 2 runs (144 atoms): 46 to 279 s each on 16 vCPUs (AMD EPYC).", "a search for a fragment's poses with the learned potential PET-MAD (163 atoms): 3,292 s on 16 vCPUs (AMD EPYC).", "a search for a step's saddles with the learned potential PET-MAD (163 atoms): 2,170 s on 16 vCPUs (Intel Xeon).", "rev-vdW-DF2 search for a saddle and its ends in our DFT code, with the learned potential PET-MAD choosing the steps (163 atoms): 4,697 s on 16 vCPUs (Intel Xeon).", "a run of our DFT code that needed more memory, 2 runs (144 to 163 atoms): 311 to 876 s each on 16 vCPUs (AMD EPYC, Intel Xeon).", "rev-vdW-DF2 single point on a slab in our DFT code, with a search for lower electronic states, 2 runs (144 to 163 atoms): 188 to 513 s each on 32 vCPUs (AMD EPYC, Intel Xeon).", "r²SCAN+rVV10 single point on a slab in our DFT code, with a search for lower electronic states, 2 runs (144 to 163 atoms): 249 to 271 s each on 16 vCPUs (AMD EPYC).", "optB88-vdW single point on a slab in our DFT code, with a search for lower electronic states, 2 runs (144 to 163 atoms): 84 to 481 s each on 16 vCPUs (AMD EPYC, Intel Xeon).", "RPBE single point on a slab in our DFT code, with a search for lower electronic states, 2 runs (144 to 163 atoms): 64 to 109 s each on 16 vCPUs (AMD EPYC).", "rev-vdW-DF2 force constants of an adsorbate by finite differences in our DFT code, 4 runs (163 atoms): 991 to 2,658 s each on 16 vCPUs (AMD EPYC, Intel Xeon)."]}